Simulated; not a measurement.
{"formula": "Cs2NbSe2S", "space_group": "C2/m", "property": "effective masses", "method": {"name": "r²SCAN+rVV10 without spin–orbit coupling or phonons, as the bare bands' conductivity masses, averaged over each edge's carriers at 300 K", "program": "The DFT code and BoltzTraP2 26.3.1", "known_error": "We have no test on bands as narrow as its holes', whose masses depend strongly on the functional, and whose real carriers often hop as small polarons, while in our tests the electrons' masses of 12 semiconductors were 8% off HSE06's."}, "notes": ["A carrier's mass is the harmonic mean over directions.", "The distance to the next band is the least at one k-point, among the states within 0.1 eV of the edge.", "Values are capped at 50 mₑ. A heavier mass is only rough, and the interpolation's noise can make it far too light.", "Coordinates of k are in the reciprocal axes of the conventional cell.", "The remaining notes are on the crystal's structure and ground state.", "The gap in r²SCAN+rVV10 is typically 20 to 30% too narrow, by our tests."], "values": {"electron_mass_mₑ": 1.7, "electron_masses_by_direction_mₑ": {"at 15° from [101]": 1.0, "along b": 2.4, "at 7° from [10−1]": 3.0}, "electron_density_of_states_mass_mₑ": 1.8, "effective_density_of_conduction_states_at_300_K_per_cm3": 6e+19, "conduction_bottom_at": "Γ", "distance_to_the_next_conduction_band_eV": 0.44, "hole_mass_mₑ": 3.7, "hole_masses_by_direction_mₑ": {"along b": 1.4, "along c": 15, "normal to the bc plane": "over 50"}, "hole_density_of_states_mass_mₑ": 6.4, "effective_density_of_valence_states_at_300_K_per_cm3": 4.1e+20, "valence_top_at": "zone-boundary point k = (0.5, 0.5, −0.5)", "distance_to_the_next_valence_band_eV": 1.27}, "structure": {"cell": {"a": 14.451, "b": 7.449, "c": 10.415, "beta": 126.61}, "sites": [["Cs", "4i", 0.0809, 0, 0.3485], ["Cs", "4i", 0.2853, 0, 0.1795], ["Nb", "4i", 0.3963, 0, 0.8368], ["Se", "4i", 0.206, 0, 0.7721], ["Se", "4i", 0.3986, 0, 0.6079], ["S", "4g", 0, 0.2477, 0]], "relaxed_in": "r²SCAN+rVV10", "starting_structure": "a calculated one from the Open Quantum Materials Database"}, "ground_state": {"method": "r²SCAN+rVV10", "program": "dft", "energy_above_hull_meV_per_atom": 34, "magnetic_order": "none"}, "notes_on_the_results": {"notes": ["Holes, whose edge lies at the zone-boundary point k = (0.5, 0.5, −0.5): 1.36 mₑ along b, 14.7 along c and 58 normal to the bc plane, with a harmonic mean of 3.66. Their density-of-states mass, with all bands and valleys, is 6.43 mₑ. At the edge's own wavevector, the next band lies 1.39 eV lower. Among the states within 0.1 eV of the edge, that vertical distance falls to about 1.27 eV.", "The remaining notes are on the crystal's structure and ground state.", "The crystal's relaxation began in space group P-1 with 12 atoms in the primitive cell, and ended within 0.03 Å of the higher symmetry of space group C2/m."]}, "run_times": {"this_property": ["r²SCAN+rVV10 single point with band energies, 5 runs (12 atoms, 3×3×3 k-mesh): from 7 s (bands at 71 k-points) to 34 s (bands at 301 k-points) on 16 vCPUs, summing to 99 s.", "BoltzTraP2, band interpolation and Boltzmann transport (12 atoms, 4 bands, 592 irreducible k-points): 9 s on 4 vCPUs (AMD EPYC).", "Together these used 27 vCPU-minutes."]}}